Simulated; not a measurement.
{"formula": "Fe4ZnN", "space_group": "C2/c", "property": "magnetic ground state among collinear orders", "method": {"name": "r²SCAN", "program": "dft", "known_error": "On metals of V to Ni other than oxides and halides in our tests, it told rightly whether a magnet has a net moment or is an antiferromagnet in 82 of 96, made strong magnets' net moments 14% too large on average, and gave moments to 13 of 22 that have no magnetic order. Its competing phases and elements may have used any of our builds. Put on one zero, their energies agreed within 0.13 meV per atom in nine of ten, but about one magnetic run in fifty ended in another state."}, "notes": ["The moments are spins alone, and a site's is that within a sphere whose radius is about 0.4 of its atom's shortest bond.", "A label such as Fe1 counts that element's sites, in the structure's order.", "Moments that are too large can reverse the polarisation's sign, as they do in iron.", "In our tests r²SCAN made most magnetic metals' net moments too large, a few by over half. A weak moment can be several times too large, and even a large one may not be real."], "caution": "Some of these results are doubtful; see the notes after them.", "values": {"magnetic_order": "ferromagnetic", "kind_of_order_is_decided_in_this_method": true, "net_moment_μB_per_formula_unit": 10.21, "magnetisation_T": 1.78, "site_moments_μB": {"Fe1": 2.55, "Fe2": 2.45, "Zn": -0.08}, "spin_polarisation_at_fermi_level_percent": -39, "list_of_orders": [{"order": "parallel spins", "energy_meV_per_magnetic_atom": 0}, {"order": "spins opposed in all of the Fe1–Fe1 pairs at 2.45 Å, none at 2.49 Å, none of the Fe2–Fe2 pairs at 2.51 Å, all of the Fe1–Fe2 pairs at 2.62 Å, none of the Fe2–Fe2 pairs at 3.84 Å and none of the Fe1–Fe1 pairs at 3.88 Å", "energy_meV_per_magnetic_atom": 39}, {"order": "spins opposed in none of the Fe1–Fe1 pairs at 2.45 Å, all at 2.49 Å, none of the Fe2–Fe2 pairs at 2.51 Å, all of the Fe1–Fe2 pairs at 2.62 Å, none of the Fe2–Fe2 pairs at 3.84 Å and none of the Fe1–Fe1 pairs at 3.88 Å", "energy_meV_per_magnetic_atom": 75}, {"order": "spins opposed in none of the Fe1–Fe1 pairs at 2.45 Å, none at 2.49 Å, all of the Fe2–Fe2 pairs at 2.51 Å, none of the Fe1–Fe2 pairs at 2.62 Å, all of the Fe2–Fe2 pairs at 3.84 Å and all of the Fe1–Fe1 pairs at 3.88 Å", "energy_meV_per_magnetic_atom": 119}]}, "structure": {"cell": {"a": 11.594, "b": 4.741, "c": 5.13, "beta": 108.27}, "sites": [["Fe", "8f", 0.0919, 0.0864, 0.9574], ["Fe", "8f", 0.2032, 0.4061, 0.6376], ["Zn", "4e", 0, 0.4093, 0.25], ["N", "4c", 0.25, 0.25, 0]], "relaxed_in": "r²SCAN", "starting_structure": "a calculated one from the Alexandria database"}, "ground_state": {"method": "r²SCAN", "program": "dft", "energy_above_hull_meV_per_atom": 80}, "notes_on_the_results": {"notes": ["By their coarse meshes of k-points, the list's energies can be several meV off.", "The polarisation is averaged over about 0.1 eV, and is negative since it favours the minority spin.", "The pairs that N bridges at over 140° are Fe–N–Fe at 3.84 Å (180°) and 3.88 Å (180°).", "This is the lowest state found from 18 collinear starts. The list's distances and energies, per Fe, are from rougher runs with fewer k-points, on the structure relaxed from parallel spins. With the two compared states relaxed and with the full k-points, the best other state lies 11.5 meV per Fe higher. The list leaves out further states, from +76 up.", "The best other state, which lay at +39 meV per Fe in the rougher runs, has relaxed into a structure that differs from the ground state's by a strain of up to 3.2% and shifts of up to 0.07 Å. A start with parallel spins that is relaxed from there reaches no clearly lower form."]}}